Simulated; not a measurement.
{"formula": "SrTeO4", "space_group": "P2/c", "property": "spin–orbit splittings at the band edges", "method": {"name": "r²SCAN with spin–orbit coupling", "program": "dft", "known_error": "In our tests on 11 semiconductors with no atom heavier than tellurium, r²SCAN's split-off energies were typically 5% under the measured ones (in Carrier and Wei, arXiv:cond-mat/0403409), while its gaps are usually too narrow, and its spin splittings have had only one test against measurement (Sakano et al., arXiv:1205.3005)."}, "notes": ["The bands, and so the gap, were made self-consistent with spin–orbit coupling, with no atom moved.", "The crystal has an inversion, which with time reversal keeps every level twofold, so no band's spins are split.", "The remaining notes are on the crystal's structure and ground state.", "The gap in r²SCAN is typically 20 to 30% too narrow, by our tests."], "values": {"r²SCAN_gap_without_the_coupling_eV": 2.63, "r²SCAN_gap_with_the_coupling_eV": 2.63, "valence_top_at": "Γ", "conduction_bottom_at": "Γ", "valence_spin_splitting_meV": 0, "valence_spin_splitting_coefficient_α_eV_Å": 0, "conduction_spin_splitting_meV": 0, "conduction_spin_splitting_coefficient_α_eV_Å": 0}, "structure": {"cell": {"a": 5.471, "b": 6.084, "c": 5.274, "beta": 93.17}, "sites": [["Sr", "2e", 0, 0.1851, 0.25], ["Te", "2f", 0.5, 0.6529, 0.25], ["O", "4g", 0.2623, 0.1499, 0.6396], ["O", "4g", 0.3123, 0.4122, 0.0564]], "relaxed_in": "r²SCAN", "starting_structure": "a guess, made by putting other elements into another crystal's structure, and relaxing or resizing it with learned potentials"}, "ground_state": {"method": "r²SCAN", "program": "dft", "energy_above_hull_meV_per_atom": 69, "magnetic_order": "none"}, "notes_on_the_results": {"notes": ["Without the coupling, neither edge is a threefold level that lies clear of the other bands, so no split-off energy is given.", "The remaining notes are on the crystal's structure and ground state.", "The crystal lies 69 meV per atom above another structure of this formula, a measured one (COD 2020520) in space group Pbcn."]}, "run_times": {"this_property": ["r²SCAN+SOC single point with band energies (12 atoms, 54 k-points, with a search for the band edges over many further k-points): 8 s on 16 vCPUs (AMD EPYC)."]}}